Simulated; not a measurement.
{"formula": "Ca4(CN2)N2", "space_group": "Pnma", "property": "point defect", "of": {"defect": "interstitial N"}, "method": {"name": "HSE06 supercell at one k-point, with the atoms held where r²SCAN left them after a search in PBEsol, and corrected for its size", "program": "VASP 6.6.1, with our DFT code for the band gap and the permittivities, and pydefect 0.10.1 for the correction"}, "notes": ["Charges from +3 to −3 were calculated, in a supercell of 108 atoms whose images lie 10.7 Å apart. There, at one mean-value k-point, away from Γ, VASP relaxed 25 defect structures with PBEsol, and then, with r²SCAN, the best at each charge that the defect held. A relaxation stops, often at its first step in the second functional, once it is predicted to gain under 4 meV more in the first or 8 meV in the second, and that gain is counted. One that runs out of steps may have up to 50 meV left. The size correction (after Kumagai and Oba) uses a static permittivity of 14.1 to 16.0 by axis.", "Each charge's spin was chosen at a k-point that splits degenerate levels, and in PBEsol unless another came close there, so a higher one may be the true one. Only its likeliest places were calculated, so a lower one may have been missed. Only the nearest neighbours are listed, so longer bonds may be left out.", "The remaining notes are on the crystal's structure and ground state.", "The gap in r²SCAN is typically 20 to 30% too narrow, by our tests."], "caution": "Some of these results are doubtful; see the notes after them.", "structure": {"cell": {"a": 11.414, "b": 3.555, "c": 13.841}, "sites": [["Ca", "4c", 0.1133, 0.25, 0.1718], ["Ca", "4c", 0.1403, 0.25, 0.7605], ["Ca", "4c", 0.3764, 0.25, 0.8845], ["Ca", "4c", 0.3797, 0.25, 0.46], ["C", "4c", 0.3603, 0.25, 0.0873], ["N", "4c", 0.2332, 0.25, 0.3154], ["N", "4c", 0.2672, 0.25, 0.0423], ["N", "4c", 0.4543, 0.25, 0.1318], ["N", "4c", 0.5003, 0.25, 0.6167]], "relaxed_in": "r²SCAN", "starting_structure": "a calculated one from the Materials Project"}, "values": {"host_band_gap_eV": 2.79, "stable_charges": [2, 1, 0, -1, -3], "transition_levels": [{"charges": "+2/+1", "above_valence_band_eV": 0.01, "below_conduction_band_eV": 2.78}, {"charges": "+1/0", "above_valence_band_eV": 1.05, "below_conduction_band_eV": 1.74}, {"charges": "0/-1", "above_valence_band_eV": 1.84, "below_conduction_band_eV": 0.95}, {"charges": "-1/-3", "above_valence_band_eV": 2.18, "below_conduction_band_eV": 0.61}]}, "ground_state": {"method": "r²SCAN", "program": "our DFT code", "energy_above_hull_meV_per_atom": 0, "magnetic_order": "none"}, "notes_on_the_results": {"notes": ["VASP then ran HSE06 on eight of the defect's structures and on the perfect cell, with the atoms held. Those are the states that were stable in r²SCAN or might become so, and the hybrid hasn't tested any other charge. The valence-band top is the perfect cell's highest level, moved by r²SCAN's step from its k-point to the true top, and the gap of 2.8 eV is HSE06's by our DFT code.", "As the Fermi level rises through the gap, the defect's charge goes from +2 to +1, then 0, then −1, then −3. (+2/+1) lies 0.01 eV above the valence-band top and 2.78 eV below the conduction-band bottom. (+1/0) lies 1.05 eV above the valence-band top and 1.74 eV below the conduction-band bottom. (0/−1) lies 1.84 eV above the valence-band top and 0.95 eV below the conduction-band bottom. (−1/−3) lies 2.18 eV above the valence-band top and 0.61 eV below the conduction-band bottom. It takes more than one electron at once (negative U), and there the charge −2 lies 0.42 eV higher.", "Counting from the valence-band top, the study from r²SCAN's energies, in the same gap, has (+2/+1) at 0.26 eV; (+1/0) at 1.01 eV; (0/−1) at 1.77 eV; (−1/−3) at 2.09 eV.", "At a charge of −3, it has 1 C at 1.36 Å. At a charge of −1, it has 1 N at 1.50 Å. At a charge of 0, with one unpaired electron and 84% of the atoms' spin on two N, it has 1 N at 1.37 Å. At a charge of +1, with two unpaired electrons and 83% of the atoms' spin on two N, it has 1 N at 1.27 Å, and one N atom has moved 0.7 Å away from it. At a charge of +2, with one unpaired electron and 64% of the atoms' spin on two N, it has 1 N at 1.23 Å.", "At a charge of +2, HSE06 leaves a force of 1.5 eV/Å, net of any in the perfect cell, on an atom, so that state might gain up to some tenths of an eV by relaxing.", "That near the valence-band top, and at so high a charge, (+2/+1) may not lie in the gap at all, given the error of the correction for the cell's size.", "In the study in r²SCAN, the last hole at a charge of +2 is bound hardly more deeply, if at all, than one that traps itself in the perfect crystal, which gains 0.31 eV with its self-interaction avoided. So it may belong or pass to the host, and that charge may not be stable. HSE06 often makes so wide a gap too narrow, by a few tenths of an eV or, in the widest, by over 2 eV, so levels may lie further from one edge or both than is given, and one just inside the true gap may be missed."], "on_the_method": {"known_error": "This sort of defect wasn't checked systematically, but donors' levels deeper than 0.1 eV were 0.3 eV from measured ones on average, and anion vacancies' 0.5 eV."}}, "run_times": {"this_property": ["Our DFT code, r²SCAN single point (36 atoms, 20 k-points): 26 s on 4 vCPUs (Intel Xeon Platinum 8259CL).", "Our DFT code, HSE06 single point with band energies (36 atoms, 24 k-points, bands at 1 k-point): 2.7 min on 32 vCPUs (Intel Xeon).", "Our DFT code, r²SCAN single point with band energies (36 atoms, 48 k-points, bands at 4 k-points): 22 s on 4 vCPUs (AMD EPYC 9R45).", "Our DFT code, r²SCAN DFPT Γ-point phonons, permittivity and Born charges with their ground state (36 atoms, 28 k-points, further k-points of its own for the field's response): 89 s on 16 vCPUs (AMD EPYC).", "pydefect, finite-size charge corrections, 43 runs: 2 to 7 s each on 4 vCPUs, summing to 2.1 min.", "Its runs, timed or not, include those on the perfect crystal, and the semilocal search for the defect's structures."]}}